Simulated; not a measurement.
{"formula": "LuI3", "space_group": "R-3", "property": "Bader charges", "method": {"name": "r²SCAN+rVV10, with Bader's analysis of the density", "program": "our DFT code", "known_error": "In our tests on over 100 crystals, our DFT code's and VASP's mean charges of an element differed by 0.01 e in the median, and by about 0.3 e at most, in perchlorates, where our DFT code's match a calculation with all the electrons."}, "notes": ["A Bader charge is not an oxidation state: in a salt it's usually smaller, and in an alloy it also counts how the atoms share the space.", "Our own script averages the atoms' charges, and gives any maximum of the density on a bond between two like atoms of a non-metal or metalloid to those atoms.", "The values leave out spin–orbit coupling.", "The remaining notes are on the crystal's structure and ground state.", "The gap of a halide in r²SCAN+rVV10 is typically 25 to 35% too narrow, by our tests.", "With spin–orbit coupling a gap in r²SCAN+rVV10 is usually too narrow, so it needn't be nearer the real one than the gap without."], "caution": "The crystal's structure or ground state is in some doubt; see the notes after the results.", "values": {"mean_charges_e": {"Lu": 1.92, "I": -0.64}, "mean_basin_volumes_Å3": {"Lu": 15.2, "I": 48.6}}, "structure": {"cell": {"a": 7.357, "c": 20.705}, "sites": [["Lu", "6c", 0, 0, 0.1664], ["I", "18f", 0.0008, 0.3433, 0.4168]], "relaxed_in": "r²SCAN+rVV10", "starting_structure": "a calculated one from the Alexandria database"}, "ground_state": {"method": "r²SCAN+rVV10", "program": "our DFT code", "energy_above_hull_meV_per_atom": 0, "magnetic_order": "none"}, "notes_on_the_results": {"notes": ["The remaining notes are on the crystal's structure and ground state.", "Learned potentials relaxed some other structures of this formula and put them higher, and DFT didn't calculate them, so one may still be lower."]}, "run_times": {"this_property": ["Our DFT code, r²SCAN+rVV10 single point with Bader charges (8 atoms, 5×5×5 k-mesh): 50 s on 4 vCPUs (Intel Xeon)."]}}